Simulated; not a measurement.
{"film": "amorphous Ga–Zn oxide (Ga:Zn = 1:5)", "defect": "an oxygen vacancy", "method": "Plane-wave PAW DFT in VASP 6.6.1, with the potentials In_d, Ga_d_GW, Zn, O and H, at 450 eV, in a periodic amorphous cell of about 72 metal atoms, made self-consistent at the one k-point (¼, ¼, ¼). Each run begins with a rough one in PBEsol, which in a charged cell gives a BRMIX warning, as it starts from neutral atoms. Every run is a single point at a structure that r²SCAN relaxed in our DFT code, in a cell that a learned potential had quenched. A defect's structure is a minimum from a search about one site. It needn't be the lowest there, nor its charge the stable one. The cell has one defect for about 100 O, and a uniform background cancels any charge. Its O are matched to the perfect film's by the least movement, which also names any vacant site, and a distance from the defect is from the nearest of that site and its H. r²SCAN and LAK are meta-GGAs, and HSE06 is a screened hybrid. A quadrupole coupling, as NMR sees it, is C_Q = eQV_zz/h, where V_zz is the largest principal value in size of the electric field gradient at the nucleus, with the atoms at rest and no spin. η is that tensor's asymmetry, from 0 to 1, and near 1 the sign of C_Q means little. Q is 2.85783 for ²H, −25.58 for ¹⁷O, 772 for ¹¹⁵In, 107 for ⁷¹Ga and 122 for ⁶⁷Zn, in mb (Pyykkö, Mol. Phys. 116, 1328, 2018), the last good to 8%. The cores are frozen, so their polarisation is left out. The atoms described are any H, any hydroxyl's O, the nearest metal to any H on metal and, where electrons are trapped, the nearby metal or pair of metals whose spheres gain most s electrons in r²SCAN. Beside an H, those must also match the metals that hold the electrons in our DFT code. If that leaves no O or no metal, the most changed one is added, which is that within 4 Å whose 1s level the defect moves most, up or down. In, Ga and Zn count as bonded to O within 2.65, 2.35 and 2.5 Å, and to H within 2.45, 2.2 and 2.25, and H to O within 1.3.", "film's_making": "The film is modelled by 7 cubic, periodic and stoichiometric cells of 150 atoms, with no surface and no hydrogen of their own. A learned potential cooled each from a melt, at 30 K/ps from 1,900 to 700 K, at no pressure. Most compositions were cooled more slowly, but those like this one then tend to crystallise. 1 more of this film's cells was dropped for beginning to crystallise. r²SCAN relaxed the cells to zero pressure, though a cube keeps a shear stress of about 1 GPa, and aged them: it put a vacancy (neutral, and +2) or a proton at each O, or a hydride beside each metal atom, relaxed, undid that and relaxed again, and kept any form that was over 0.04 eV lower with no O–O or metal–metal bond. A wider search can still find lower ones. A sputtered or ALD film isn't made so, and its structure may differ.", "known_errors": "Against PySCF's r²SCAN with all electrons in 11 small molecules, the gradients at In, Ga and Zn were on average 10 to 12% too small with the usual potentials, and 2 to 4% with semicore ones, which free the next s and p shells. With either they were about 4% too small at O, and 3% too large at H. In four cells of amorphous InGaZnO₄, semicore potentials raised In's by 10%, Ga's by 9% and Zn's by 4%. No value here is corrected for that. In five defects' cells with the usual potentials, a cutoff of 600 eV or four k-points moved an element's in r²SCAN by under 1% on average. No larger cell was tried, and no second code has repeated a film.", "lab_check": "Against seven measured couplings of Zn, Ga and O in crystalline oxides and hydroxides, r²SCAN's median miss was 20%, which misses our bar of 15%, LAK's 20% and HSE06's 18%. r²SCAN's were 20 to 26% too small at three Ga, 43% at the one Zn, and up to 17% too large at three O. With semicore potentials, which we tried afterwards, its median miss was 18%. We found none at In or H, or in a film.", "series": "Quadrupole couplings: oxygen vacancies in amorphous Ga–Zn oxide (Ga:Zn = 1:5)", "cell": {"name": "cell 1, site 130", "atoms_with_no_defect": "Ga12 Zn60 O78", "side_Å": 12.43, "film's_density_g/cm³": 5.27}, "charge": "0", "metals_about_the_vacant_site_in_the_perfect_film": "GaZn3", "atoms_within_4_Å_of_the_defect_or_described_below,_by_their_numbers_in_this_cell,_xyz_in_Å": "the vacant site: 0.00 0.00 0.00; Zn 41: 0.47 1.21 0.11; Zn 17: -0.08 -1.12 1.10; Zn 31: 1.13 -0.81 -1.19; Ga 7: -2.24 0.62 -0.07; O 87: -2.00 -0.68 1.21; O 123: -1.36 2.22 0.21; O 101: -2.26 -0.26 -1.71; O 135: 0.92 -0.63 2.80; O 136: 1.51 2.22 1.41; O 91: 1.60 2.36 -1.20; O 72: 0.72 -2.60 -1.56; O 137: 0.77 -0.25 -3.07; Zn 63: -1.07 0.20 -3.15; O 78: -0.29 -3.13 1.19; O 116: 3.21 -0.95 -0.93; Zn 70: 1.32 1.28 3.03; Zn 71: 3.26 1.01 -1.31; Ga 9: -0.14 -3.80 -0.53; Zn 29: -3.34 -2.01 0.88", "nuclei": [{"nucleus": "¹⁷O of atom 87", "is": "the most changed O within 4 Å", "neighbours_(and_how_many_O_each_metal_has)": "Ga at 1.85 Å (4 O), Zn at 1.91 Å (4 O), Zn at 1.98 Å (3 O)", "from_the_defect_Å": 2.44, "in_the_perfect_film": "Ga at 1.87 Å (5 O), Zn at 1.91 Å (4 O), Zn at 1.96 Å (4 O)", "moved_from_there_Å": 0.25, "in_the_perfect_film_in_r²SCAN": {"C_Q_MHz": 3.32, "η": 0.22}, "C_Q_MHz": {"r²SCAN": 3.62, "LAK": 3.41, "HSE06": 3.79}, "η": {"r²SCAN": 0.28, "LAK": 0.32, "HSE06": 0.28}}, {"nucleus": "⁶⁷Zn of atom 31", "is": "a metal with a share of the trapped electrons", "neighbours": "O at 1.88, 1.99 and 2.09 Å; nearest metal Zn at 2.49 Å", "from_the_defect_Å": 1.83, "in_the_perfect_film": "O at 1.89, 1.95, 1.97 and 2.03 Å; nearest metal Zn at 2.82 Å", "moved_from_there_Å": 0.17, "s_electrons_gained_in_r²SCAN": 0.07, "in_the_perfect_film_in_r²SCAN": {"C_Q_MHz": -6.2, "η": 0.4}, "C_Q_MHz": {"r²SCAN": -14.0, "LAK": -14.6, "HSE06": -15.0}, "η": {"r²SCAN": 0.57, "LAK": 0.53, "HSE06": 0.54}}, {"nucleus": "⁶⁷Zn of atom 41", "is": "a metal with a share of the trapped electrons", "neighbours": "O at 1.95, 2.08 and 2.09 Å; nearest metal Zn at 2.49 Å", "from_the_defect_Å": 1.3, "in_the_perfect_film": "O at 1.91, 1.91, 1.95 and 2.05 Å; nearest metal Ga at 2.68 Å", "moved_from_there_Å": 0.67, "s_electrons_gained_in_r²SCAN": 0.06, "in_the_perfect_film_in_r²SCAN": {"C_Q_MHz": 22.9, "η": 0.93}, "C_Q_MHz": {"r²SCAN": -21.8, "LAK": -22.7, "HSE06": -23.4}, "η": {"r²SCAN": 0.51, "LAK": 0.5, "HSE06": 0.49}}], "other_atoms_within_4_Å": {"columns": "the atom (and its neighbours), its distance from the defect in Å, C_Q in MHz in the perfect film in r²SCAN, the same here in r²SCAN, LAK and HSE06, and η here in r²SCAN", "rows": ["Zn 17 (3 O, was 4 O) 1.57 15.7 10.5 10.7 10.9 0.45", "Ga 7 (4 O, was 5 O) 2.33 8.7 11.1 11.2 11.5 0.95", "O 123 (GaZn3) 2.61 -2.31 -3.20 -3.00 -3.35 0.17", "O 101 (GaZn3) 2.84 -2.87 -3.36 -3.22 -3.48 0.92", "O 135 (Zn4) 3.01 1.83 1.77 1.77 1.77 0.53", "O 136 (GaZn2) 3.03 4.41 -4.46 -4.14 -4.67 0.77", "O 91 (Ga2Zn2) 3.09 -2.75 3.24 3.11 3.36 0.74", "O 72 (GaZn2) 3.12 3.55 3.66 3.36 3.83 0.25", "O 137 (GaZn2) 3.18 5.25 5.43 5.14 5.55 0.39", "Zn 63 (4 O) 3.33 27.8 27.0 27.5 27.5 0.78", "O 78 (Ga2Zn) 3.36 4.15 4.09 3.84 4.21 0.18", "O 116 (Zn4) 3.47 -3.89 -3.84 -3.61 -3.99 0.57", "Zn 70 (4 O) 3.55 27.5 18.8 19.1 19.0 0.24", "Zn 71 (4 O) 3.66 20.9 21.2 21.5 22.0 0.41", "Ga 9 (4 O) 3.84 -6.8 -4.5 -4.4 -4.7 0.92", "Zn 29 (4 O) 4.00 -24.9 -26.2 -26.4 -27.4 0.51"]}, "run_times": ["r²SCAN ground state, with core levels and field gradients, in VASP, 2 runs (149 to 150 atoms): 291 to 501 s each on 16 vCPUs (AMD EPYC, Intel Xeon).", "LAK ground state, with core levels and field gradients, in VASP (149 atoms): 549 s on 16 vCPUs (Intel Xeon).", "HSE06 ground state, with core levels and field gradients, in VASP (149 atoms): 3,594 s on 16 vCPUs (AMD EPYC)."]}